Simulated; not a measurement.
{"material": "amorphous SiO₂/largely crystalline HfO₂ with an oxide layer of 50% Ca and 50% Mg, at 10.9×10¹⁴ cations/cm²", "family": "thinner and thicker dipole layers between amorphous silica and largely crystalline hafnia", "design": {"dopant": "Ca", "codopant": "Mg", "share": 50, "cations": 12}, "added_cations_1e14_per_cm2": {"Ca": 5.44, "Mg": 5.44}, "method": "Learned potentials made this structure. NEP89 quenched the two films, and PET-MAD relaxed them, and then, with every mass set to 25 u, melted the middle of the stack at 5000 K, held it at 3200 K for 4.5 ps, cooled it to 1400 K in 9 ps and then to 100 K, and relaxed it. r²SCAN at 500 eV (PAW, Γ point, dipole correction) then relaxed it for up to 12 steps, towards 0.12 eV/Å. Atoms tagged 0 stayed where the potentials put them, and those tagged 2 moved as one body. The undoped stacks' and crystalline oxides' values were calculated beforehand in the DFT code, with the same PAW files. A threshold shift is the vacuum step of a blank, which is the same stack with a layer of HfO₂, less this stack's. The blank's layer has as many cations as this one. What HSE06 adds to the blank is taken from a blank with eight. No cell was tested for whether bonds still join the silica to the hafnia.", "check_against_measurements": "At this dose the method failed its check. With La, Al and Y, mean shifts from the blank were 0.37 V off, where predicting no shift gives 0.29, though the three came out in the measured order. From the stack with no layer, which wasn't the check's zero, they were 0.20 V off. The measured values were interpolated or scaled from other doses, and the other elements and quantities are unchecked at this one. No measured shift was compared for Ca. Measured with Mg alone, in other stacks: −0.2 V (Ritzenthaler et al., ICICDT 2015) and −0.5 V (Sato et al., VLSI Symposium 2008), both at unknown doses.", "limits": "There is no silicon channel, gate metal or fixed charge, and the layer was put at the interface by hand. The potentials have no explicit long-range electrostatics. PET-MAD's energies favour large dipoles more than r²SCAN's do, so it probably exaggerates differences between layers. The slab's free faces can set its gap. The melt's height is fixed by an assumed volume for each oxide, which the added thickness mostly repeats.", "note": "This is one small glass. Its step scatters from glass to glass by 0.6 to 1.2 V, depending on the layer, so only the mean of many is a prediction. A state's shares are as the DFT code divides it among the atoms, and another division would give other shares.", "zero_of_the_shifts": "The blank only adds HfO₂ to HfO₂, which should shift nothing, yet its vacuum step lies 0.41 ± 0.05 V from that of the stack with no layer, for an unknown cause. So the zero of these shifts is unsure by about that much, and those from the blank were mostly more negative than the measured ones.", "threshold_shift_of_all_cells_V": {"mean": -1.0, "standard_error": 0.08, "cells": 127, "mean_from_the_stack_with_no_layer": -0.579}, "r2SCAN": {"vacuum_step_hafnia_less_silica_eV": -0.274, "slab_gap_eV": 4.217, "highest_filled_state_shares": {"O": 0.95, "Si": 0.0, "Hf": 0.05, "Ca": 0.0, "Mg": 0.0}, "lowest_empty_state_shares": {"O": 0.61, "Si": 0.13, "Hf": 0.07, "Ca": 0.14, "Mg": 0.05}, "threshold_shift_V": -0.795, "largest_force_left_eV_per_angstrom": 0.07, "dopants": {"Ca": {"effective_coordination_number": 4.61, "oxygen_bond_angstrom": 2.345, "share_of_its_oxygens_on_Si": 0.67, "share_of_its_oxygens_on_Hf": 0.56}, "Mg": {"effective_coordination_number": 4.23, "oxygen_bond_angstrom": 2.033, "share_of_its_oxygens_on_Si": 0.52, "share_of_its_oxygens_on_Hf": 0.57}}, "Si_O_Si_bridges": 38, "oxygens_on_one_Si": 20, "O_O_bonds": 0}, "HSE06_on_that_structure": {"vacuum_step_hafnia_less_silica_eV": -0.357, "slab_gap_eV": 5.231}, "structure_from_the_learned_potentials": {"cell_angstrom": [10.5, 10.5, 29.0], "elements": "O O Si O Si O Si O O O O Si O Si O O Si O O O O O O Si O O O O Si O O O Si Si Si O O Si O O Si O Si O O Si Si O O Si O Si Si O Si Si O O O O O O O O O O O Si O O Si Si O O Hf Hf O O O Hf Hf O O O O Hf Hf O Hf O Hf Hf O O O O O O O Hf Hf O O O O O O O O O Hf Hf O O O Hf Hf O O Hf O Hf O O O O Hf O Hf Hf O Hf Hf O O O O O Hf O Hf O O O O O Ca Ca Mg O Mg Mg O O O O O Ca O Mg O Ca O Mg Ca O Ca Mg", "tags": "000011001110110101010000001100001000010110110011101011110100011001001010111221221112122122212111212211112111122112121222212221112221122212121221111111111111111111111111", "positions_angstrom": [[2.664, 7.051, 7.425], [5.564, 3.476, 7.896], [6.219, 0.589, 6.926], [2.446, 10.055, 8.836], [3.543, 3.503, 11.881], [5.552, 7.09, 12.334], [6.163, 3.412, 6.396], [1.375, 8.033, 5.392], [3.573, 0.216, 11.362], [6.752, 6.652, 10.024], [9.152, 8.762, 12.105], [8.824, 4.387, 7.214], [2.577, 4.776, 12.134], [4.49, 2.858, 14.572], [7.292, 1.156, 8.038], [8.525, 1.319, 13.3], [5.41, 6.345, 5.902], [4.205, 6.872, 9.874], [6.736, 7.254, 5.593], [8.521, 1.786, 10.69], [0.376, 8.959, 7.644], [8.032, 5.595, 7.894], [9.531, 3.603, 8.454], [0.558, 3.048, 8.476], [3.46, 4.846, 8.475], [6.916, 9.828, 6.192], [2.495, 2.335, 12.34], [3.136, 3.689, 14.836], [0.179, 8.973, 6.045], [4.008, 6.889, 5.208], [3.392, 2.081, 8.496], [5.607, 4.732, 5.578], [9.602, 1.76, 12.104], [7.649, 8.38, 6.384], [3.836, 6.4, 8.352], [9.908, 4.815, 6.073], [5.872, 1.86, 5.929], [9.692, 5.512, 15.773], [5.21, 6.528, 7.501], [0.255, 9.569, 10.098], [5.143, 10.431, 11.325], [7.77, 8.082, 7.994], [5.5, 7.408, 10.735], [9.248, 7.316, 9.869], [9.162, 8.438, 5.746], [3.307, 0.58, 7.874], [7.961, 6.845, 8.972], [8.203, 9.839, 9.853], [10.071, 3.301, 12.438], [0.934, 4.253, 5.968], [1.635, 7.466, 9.634], [4.21, 3.451, 8.76], [7.585, 0.8, 9.661], [5.517, 9.009, 10.63], [1.252, 8.872, 9.02], [5.739, 7.677, 13.861], [0.987, 2.714, 5.346], [4.333, 3.459, 10.427], [1.383, 4.032, 7.497], [1.86, 5.415, 5.334], [4.829, 0.07, 7.622], [1.187, 3.004, 9.927], [6.083, 0.986, 10.358], [2.594, 0.757, 6.419], [7.766, 3.491, 6.414], [5.903, 3.349, 15.197], [0.278, 0.039, 5.539], [2.464, 6.873, 5.805], [4.518, 8.676, 14.326], [0.528, 1.597, 7.728], [9.347, 8.87, 10.562], [1.073, 1.298, 6.198], [1.8, 6.94, 16.691], [8.347, 4.72, 15.309], [8.303, 5.367, 18.891], [2.419, 8.762, 23.371], [0.948, 8.765, 21.978], [5.342, 1.64, 17.852], [8.919, 8.773, 21.77], [2.42, 1.76, 23.37], [9.325, 8.795, 19.542], [10.096, 0.03, 20.079], [8.459, 3.545, 19.662], [1.273, 0.013, 23.792], [5.123, 10.293, 20.153], [2.42, 5.258, 23.368], [10.336, 3.511, 22.255], [10.036, 8.418, 17.704], [7.673, 5.264, 23.355], [3.718, 7.011, 23.741], [5.082, 7.012, 22.265], [8.216, 8.485, 16.438], [3.716, 0.011, 23.746], [4.625, 5.434, 17.336], [4.248, 9.425, 17.798], [5.86, 0.234, 12.759], [8.919, 1.762, 21.773], [6.757, 10.016, 16.374], [0.951, 5.261, 21.972], [5.08, 0.012, 22.268], [4.333, 5.416, 19.379], [7.283, 3.742, 17.45], [2.413, 0.296, 19.735], [4.606, 7.231, 20.043], [3.665, 8.766, 21.785], [7.502, 6.568, 17.224], [2.335, 5.211, 18.916], [4.567, 3.385, 20.005], [7.501, 1.178, 19.204], [6.195, 8.763, 21.972], [5.084, 3.511, 22.265], [1.203, 3.501, 13.663], [6.404, 5.101, 19.384], [6.197, 1.76, 21.978], [9.512, 9.732, 15.416], [10.338, 7.012, 22.254], [3.443, 9.096, 19.711], [8.97, 7.016, 23.723], [6.527, 0.01, 23.79], [7.672, 8.764, 23.357], [8.923, 5.264, 21.77], [6.378, 5.147, 16.217], [1.272, 3.512, 23.792], [8.968, 0.015, 23.733], [3.669, 1.759, 21.784], [1.92, 10.004, 15.888], [2.539, 2.212, 19.763], [9.737, 1.685, 17.35], [7.674, 1.761, 23.361], [10.334, 0.015, 22.258], [3.717, 3.508, 23.741], [6.106, 10.361, 18.359], [9.528, 1.854, 19.291], [6.197, 5.264, 21.971], [6.528, 3.516, 23.786], [1.275, 7.01, 23.786], [2.619, 2.265, 17.81], [8.968, 3.514, 23.726], [0.98, 6.612, 18.455], [3.669, 5.258, 21.785], [6.412, 2.885, 19.032], [0.951, 1.763, 21.976], [6.529, 7.014, 23.785], [9.695, 6.774, 19.814], [4.264, 1.264, 14.949], [5.599, 6.429, 14.891], [6.733, 2.272, 12.235], [2.388, 0.339, 13.663], [1.836, 1.158, 10.75], [7.116, 8.498, 14.28], [3.378, 0.677, 16.875], [8.641, 9.731, 13.606], [0.497, 4.79, 15.082], [4.796, 3.21, 12.932], [9.606, 7.101, 15.461], [1.741, 8.062, 19.461], [9.949, 5.313, 17.452], [2.239, 4.246, 16.789], [0.649, 2.942, 19.877], [5.661, 10.247, 14.671], [7.649, 8.935, 18.567], [1.392, 5.47, 10.36], [0.895, 1.919, 14.689], [0.632, 8.425, 15.967], [8.222, 2.447, 15.786], [0.356, 0.794, 12.012], [3.886, 7.653, 16.307], [0.327, 0.671, 16.082]]}, "structure_after_r2SCAN": {"cell_angstrom": [10.5, 10.5, 29.0], "elements": "O O Si O Si O Si O O O O Si O Si O O Si O O O O O O Si O O O O Si O O O Si Si Si O O Si O O Si O Si O O Si Si O O Si O Si Si O Si Si O O O O O O O O O O O Si O O Si Si O O Hf Hf O O O Hf Hf O O O O Hf Hf O Hf O Hf Hf O O O O O O O Hf Hf O O O O O O O O O Hf Hf O O O Hf Hf O O Hf O Hf O O O O Hf O Hf Hf O Hf Hf O O O O O Hf O Hf O O O O O Ca Ca Mg O Mg Mg O O O O O Ca O Mg O Ca O Mg Ca O Ca Mg", "tags": "000011001110110101010000001100001000010110110011101011110100011001001010111221221112122122212111212211112111122112121222212221112221122212121221111111111111111111111111", "positions_angstrom": [[2.664, 7.051, 7.425], [5.564, 3.476, 7.896], [6.219, 0.589, 6.926], [2.446, 10.055, 8.836], [3.416, 3.599, 11.777], [5.443, 7.102, 12.252], [6.163, 3.412, 6.396], [1.375, 8.033, 5.392], [3.528, 0.279, 11.294], [6.726, 6.682, 10.008], [9.121, 8.811, 12.103], [8.824, 4.387, 7.214], [2.437, 4.868, 11.958], [4.257, 2.983, 14.452], [7.292, 1.156, 8.038], [8.381, 1.527, 13.134], [5.41, 6.345, 5.902], [4.183, 6.96, 9.824], [6.736, 7.254, 5.593], [8.433, 1.894, 10.562], [0.376, 8.959, 7.644], [8.032, 5.595, 7.894], [9.531, 3.603, 8.454], [0.558, 3.048, 8.476], [3.46, 4.846, 8.475], [6.916, 9.828, 6.192], [2.395, 2.416, 12.242], [2.903, 3.833, 14.658], [0.179, 8.973, 6.045], [4.008, 6.889, 5.208], [3.392, 2.081, 8.496], [5.607, 4.732, 5.578], [9.488, 1.917, 11.964], [7.649, 8.38, 6.384], [3.836, 6.4, 8.352], [9.908, 4.815, 6.073], [5.872, 1.86, 5.929], [9.389, 5.633, 15.537], [5.21, 6.528, 7.501], [0.244, 9.556, 10.089], [5.096, 10.503, 11.263], [7.77, 8.082, 7.994], [5.463, 7.467, 10.682], [9.23, 7.317, 9.884], [9.162, 8.438, 5.746], [3.307, 0.58, 7.874], [7.948, 6.848, 8.971], [8.184, 9.876, 9.862], [9.974, 3.469, 12.194], [0.934, 4.253, 5.968], [1.605, 7.45, 9.618], [4.21, 3.451, 8.76], [7.546, 0.828, 9.638], [5.512, 9.068, 10.613], [1.252, 8.868, 9.019], [5.514, 7.789, 13.733], [0.987, 2.714, 5.346], [4.348, 3.471, 10.407], [1.383, 4.032, 7.497], [1.86, 5.415, 5.334], [4.829, 0.07, 7.622], [1.187, 3.039, 9.911], [6.022, 1.023, 10.263], [2.594, 0.757, 6.419], [7.766, 3.491, 6.414], [5.634, 3.473, 15.123], [0.278, 0.039, 5.539], [2.464, 6.873, 5.805], [4.292, 8.836, 14.06], [0.528, 1.597, 7.728], [9.324, 8.903, 10.561], [1.073, 1.298, 6.198], [1.487, 7.06, 16.416], [8.038, 4.855, 15.078], [8.025, 5.536, 18.691], [2.043, 8.974, 23.039], [0.572, 8.977, 21.645], [5.064, 1.845, 17.604], [8.543, 8.985, 21.438], [2.045, 1.972, 23.038], [9.034, 8.993, 19.251], [9.791, 0.234, 19.763], [8.187, 3.725, 19.446], [0.897, 0.225, 23.459], [4.804, 10.499, 19.836], [2.044, 5.47, 23.036], [9.96, 3.723, 21.923], [9.754, 8.561, 17.436], [7.297, 5.475, 23.023], [3.342, 7.223, 23.408], [4.706, 7.224, 21.933], [7.943, 8.631, 16.185], [3.34, 0.223, 23.414], [4.271, 5.596, 17.082], [4.005, 9.585, 17.472], [5.855, 0.366, 12.663], [8.543, 1.974, 21.441], [6.555, 10.278, 16.113], [0.575, 5.473, 21.64], [4.704, 0.224, 21.935], [4.012, 5.604, 19.107], [7.057, 3.903, 17.258], [2.138, 0.496, 19.305], [4.298, 7.434, 19.727], [3.289, 8.978, 21.452], [7.237, 6.74, 16.997], [2.021, 5.408, 18.672], [4.236, 3.582, 19.709], [7.22, 1.352, 18.928], [5.819, 8.975, 21.639], [4.708, 3.723, 21.932], [1.044, 3.612, 13.515], [6.094, 5.279, 19.072], [5.821, 1.972, 21.646], [9.251, 9.866, 15.176], [9.962, 7.224, 21.921], [3.15, 9.283, 19.373], [8.594, 7.227, 23.391], [6.151, 0.222, 23.457], [7.296, 8.976, 23.024], [8.547, 5.476, 21.438], [6.09, 5.302, 16.082], [0.896, 3.724, 23.459], [8.592, 0.227, 23.401], [3.293, 1.971, 21.452], [1.648, 10.101, 15.654], [2.244, 2.413, 19.437], [9.439, 1.825, 17.057], [7.298, 1.973, 23.028], [9.958, 0.227, 21.926], [3.341, 3.72, 23.408], [5.84, 10.556, 18.072], [9.233, 2.041, 18.983], [5.821, 5.475, 21.638], [6.152, 3.728, 23.454], [0.899, 7.222, 23.454], [2.345, 2.491, 17.496], [8.592, 3.726, 23.394], [0.667, 6.798, 18.192], [3.293, 5.47, 21.452], [6.118, 3.054, 18.805], [0.575, 1.975, 21.643], [6.153, 7.226, 23.452], [9.428, 6.986, 19.575], [3.995, 1.389, 14.773], [5.27, 6.579, 14.771], [6.577, 2.479, 12.043], [2.188, 0.392, 13.524], [1.784, 1.234, 10.695], [6.893, 8.572, 14.161], [3.066, 0.834, 16.669], [8.33, 9.913, 13.409], [0.202, 4.901, 14.847], [4.65, 3.343, 12.851], [9.322, 7.217, 15.208], [1.443, 8.271, 19.146], [9.647, 5.462, 17.219], [1.958, 4.486, 16.556], [0.357, 3.125, 19.524], [5.393, 10.413, 14.519], [7.359, 9.114, 18.287], [0.965, 5.561, 10.432], [0.704, 2.021, 14.475], [0.327, 8.545, 15.684], [7.878, 2.565, 15.578], [0.218, 0.917, 11.864], [3.545, 7.806, 16.033], [0.041, 0.791, 15.825]]}, "run_times": ["melt and quench of 2 cells with the learned potential PET-MAD, 64 runs (168 atoms): 3,122 to 6,261 s each on 4 vCPUs (AMD EPYC, Intel Xeon).", "r²SCAN relaxation, 127 runs (168 atoms): 114 to 1,164 s each on 16 vCPUs (AMD EPYC, Intel Xeon).", "HSE06 single point, 4 runs (168 atoms): 612 to 856 s each on 16 vCPUs (AMD EPYC, Intel Xeon)."]}